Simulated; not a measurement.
{"formula": "C10H5Cl2NO2", "space_group": "P-1", "property": "spin–orbit splittings at the band edges", "method": {"name": "r²SCAN with spin–orbit coupling", "program": "dft", "known_error": "In our tests on 11 semiconductors with no atom heavier than tellurium, r²SCAN's split-off energies were typically 5% under the measured ones (in Carrier and Wei, arXiv:cond-mat/0403409), while its gaps are usually too narrow, and its spin splittings have had only one test against measurement (Sakano et al., arXiv:1205.3005)."}, "notes": ["The bands, and so the gap, were made self-consistent with spin–orbit coupling, with no atom moved.", "The crystal has an inversion, which with time reversal keeps every level twofold, so no band's spins are split.", "Coordinates of k are in the reciprocal axes of the conventional cell.", "The remaining notes are on the crystal's structure and ground state.", "In a crystal of molecules, the gap in r²SCAN+rVV10 was typically 35 to 45% narrower than by G₀W₀ in our tests."], "structure": {"cell": {"a": 7.344, "b": 8.371, "c": 8.632, "alpha": 103.41, "beta": 94.63, "gamma": 118.73}, "sites": [["C", "2i", 0.1308, 0.0838, 0.33], ["C", "2i", 0.1587, 0.4525, 0.7595], ["C", "2i", 0.2205, 0.645, 0.7823], ["C", "2i", 0.211, 0.291, 0.3495], ["C", "2i", 0.2153, 0.4123, 0.4972], ["C", "2i", 0.2821, 0.723, 0.6592], ["C", "2i", 0.2813, 0.6065, 0.5121], ["C", "2i", 0.2806, 0.3691, 0.2266], ["C", "2i", 0.346, 0.6774, 0.3807], ["C", "2i", 0.3485, 0.5614, 0.2411], ["H", "2i", 0.1046, 0.1407, 0.6453], ["H", "2i", 0.109, 0.389, 0.8561], ["H", "2i", 0.3309, 0.8708, 0.6736], ["H", "2i", 0.3911, 0.8238, 0.391], ["H", "2i", 0.3992, 0.6145, 0.14], ["O", "2i", 0.0702, 1.0105, 0.6607], ["O", "2i", 0.2419, 0.0136, 0.3093], ["N", "2i", 0.1581, 0.3415, 0.6235], ["Cl", "2i", 0.2229, 0.7794, 0.9677], ["Cl", "2i", 0.2736, 0.2275, 0.0425]], "relaxed_in": "r²SCAN+rVV10", "starting_structure": "a measured one from the Crystallography Open Database"}, "values": {"r²SCAN_gap_without_the_coupling_eV": 2.96, "r²SCAN_gap_with_the_coupling_eV": 2.96, "valence_top_at": "zone-boundary point k = (0, 0.5, 0)", "conduction_bottom_at": "zone-boundary point k = (0, 0.5, 0)", "valence_spin_splitting_meV": 0, "valence_spin_splitting_coefficient_α_eV_Å": 0, "conduction_spin_splitting_meV": 0, "conduction_spin_splitting_coefficient_α_eV_Å": 0}, "ground_state": {"method": "r²SCAN+rVV10", "program": "dft", "energy_above_hull_meV_per_atom": 262, "magnetic_order": "none"}, "notes_on_the_results": {"notes": ["Without the coupling, neither edge is a threefold level that lies clear of the other bands, so no split-off energy is given.", "The remaining notes are on the crystal's structure and ground state.", "Its volume ends 7% smaller than in the measured structure from which it began. The calculation leaves out thermal and zero-point expansion."]}, "run_times": {"this_property": ["r²SCAN single point, 2 runs (40 atoms): 6 s (3×3×3 k-mesh) and 12 s (100 k-points) on 16 vCPUs (AMD EPYC).", "r²SCAN single point with band energies, 3 runs (40 atoms, 3×3×3 k-mesh): from 9 s (bands at 24 k-points) to 38 s (bands at 117 k-points) on 16 vCPUs (AMD EPYC), summing to 56 s.", "r²SCAN+SOC single point with band energies (40 atoms, 3×3×3 k-mesh, with a search for the band edges over many further k-points): 20 s on 16 vCPUs (AMD EPYC).", "Together these used 25 vCPU-minutes."]}}